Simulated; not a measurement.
{"formula": "V6FePd", "space_group": "Pm-3", "property": "relaxed structure and formation energy", "method": {"name": "r²SCAN", "program": "dft", "known_error": "On magnetic metals in our tests, it missed measured formation enthalpies by 0.08 eV per atom and volumes by 2% on average. Its competing phases and elements may have used any of our builds. Put on one zero, their energies agreed within 0.13 meV per atom in nine of ten, but about one magnetic run in fifty ended in another state."}, "notes": ["A learned potential took the relaxation's first steps, and DFT finished it. No distortion of lower symmetry was looked for, except any that an order of spins or orbitals brings, so the crystal may be unstable against one.", "The hull is built from a list of measured and predicted phases of these elements, in the same method. Most of those were relaxed by a learned potential and then loosely by DFT, which in a few left the potential's cell as it was.", "In our tests the cohesive energies of 22 transition metals missed by 0.4 eV per atom on average, and a compound carries its elements' errors in proportion.", "The states at the Fermi level are averaged over about 0.1 eV.", "The formation energy is relative to bcc V, ferromagnetic bcc Fe and fcc Pd (ferromagnetic in r²SCAN, unlike the real metal; the moments lower that metal by about 10 meV per Pd atom).", "Our list of phases has no other structure of this formula, so none was compared.", "r²SCAN puts the magnetic metals Cr, Fe and Co too low in energy beside many of their compounds, so one that has been made can seem unstable, most of all where that element is among its competing phases. In our tests, the formation energies of CoSb, Co₂P, Zr₂Co, HfCo₂, FeGe, FeSi and Cr₃Si lay about 0.1 to 0.2 eV per atom above measured ones, but those of Pt's alloys with Cr or Fe (CrPt₃, FePt, FePt₃ and Fe₃Pt) lay about as far below.", "r²SCAN can give a metal moments that are too large, or that the real one lacks, and can choose the wrong order."], "values": {"formation_energy_eV_per_atom": -0.115, "energy_above_hull_meV_per_atom": 9, "cohesive_energy_eV_per_atom": 4.71, "band_gap_eV": 0.0, "states_at_fermi_level_per_eV_per_atom": 0.69, "unenhanced_sommerfeld_coefficient_mJ_per_K2_per_mol_of_atoms": 1.62, "density_g_per_cm3": 7.41, "volume_Å3_per_atom": 13.12, "magnetic_order": "antiferromagnetic", "kind_of_order_is_decided_in_this_method": true, "net_moment_μB_per_formula_unit": 0.0, "dimensions_of_bonding": 3, "is_polar": false, "nearest_neighbours_Å": {"V–V": 2.3, "V–Fe": 2.62, "V–Pd": 2.65}, "neighbours": {"V": "10 V (1 at 2.30, 1 at 2.42 and 8 at 2.89 Å), 2 Fe at 2.62 Å and 2 Pd at 2.65 Å", "Fe": "12 V at 2.62 Å [icosahedron]", "Pd": "12 V at 2.65 Å [icosahedron]"}, "lowest_mixture_of_other_formulas": [{"formula": "V3Fe", "space_group": "P4/mmm", "share_of_atoms": 0.5, "formation_energy_eV_per_atom": -0.085, "structure_is_by_analogy": true}, {"formula": "V5Pd", "space_group": "C2/m", "share_of_atoms": 0.321, "formation_energy_eV_per_atom": -0.126, "structure_is_by_analogy": true}, {"formula": "V3Pd2", "space_group": "I4/mmm", "share_of_atoms": 0.179, "formation_energy_eV_per_atom": -0.228, "structure_is_from": "OQMD"}], "energy_above_that_mixture_meV_per_atom": 9}, "structure": {"cell": {"a": 4.717}, "sites": [["V", "6f", 0.2436, 0, 0.5], ["Fe", "1a", 0, 0, 0], ["Pd", "1b", 0.5, 0.5, 0.5]], "relaxed_in": "r²SCAN", "before_relaxation": {"source": "a guess, made by putting other elements into another crystal's structure, and relaxing or resizing it with learned potentials", "space_group": "Pm-3", "cell": {"a": 4.727}, "sites": [["V", "6f", 0.2434, 0, 0.5], ["Fe", "1a", 0, 0, 0], ["Pd", "1b", 0.5, 0.5, 0.5]]}}, "notes_on_the_results": {"notes": ["The relaxed crystal is itself among the listed phases, one built by analogy with a form of V₆FeNi."]}, "run_times": {"relaxation_and_ground_state": ["The learned potential PET-OMat, first guess at the structure, which DFT may not use (8 atoms): 9 s on 4 vCPUs (AMD EPYC).", "r²SCAN single point, 13 runs (8 atoms): from 7 s (432 k-points, light settings) to 39 s (432 k-points, spin-polarised, light settings) on 4 vCPUs (AMD EPYC), summing to 4.8 min.", "r²SCAN single point, 8 runs (spin-polarised): from 15 s (16 atoms, 6×6×6 k-mesh, light settings) to 30 s (16 atoms, 216 k-points, light settings) on 16 vCPUs, summing to 2.6 min.", "r²SCAN relaxation (8 atoms, 432 k-points, spin-polarised, 6 steps): 11 s on 16 vCPUs (AMD EPYC).", "r²SCAN single point (8 atoms, 432 k-points, spin-polarised, light settings): 42 s on 4 vCPUs (AMD EPYC).", "r²SCAN single point with band energies (16 atoms, 432 k-points, bands at 61 k-points, spin-polarised): 23 s on 16 vCPUs (AMD EPYC).", "Together these used 74 vCPU-minutes."]}}